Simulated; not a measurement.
{"formula": "BaZrO3", "space_group": "Pm-3m", "property": "the electronic and static permittivities, Born charges and optical vibrations at Γ", "method": {"name": "the dielectric response, starting from the crystal as relaxed in HSE06", "program": "our DFT code", "run_in": "HSE06", "as_run": ["Our DFT code calculated the response to a field and the vibrations at Γ by perturbation theory in HSE06, for the relaxed crystal."], "by_quantity": ["birefringence: HSE06, of the electrons alone, at long wavelengths; in size", "refractive index: HSE06, of the electrons alone, at long wavelengths"], "in_general": "Perturbation theory gives the electronic permittivity and, except in most magnets, the Born charges. Where it can't take the ground state's functional, another stands in. Harmonic vibrations give the ions' part. Against measurements, r²SCAN's electronic permittivity was typically 5% off (HSE06's 2%), at worst 31% high or 66% low, and the top frequency 3%. Across 120 crystals, r²SCAN's static permittivity was typically 4% off below 20, and 21% above. Our DFT code gives the electrons' response and force constants. A repeat uses VASP. Our own scripts take slopes where runs give only forces or Berry phases, impose symmetry and sum rules, find the modes, and apply Gonze and Lee's formulas."}, "notes": ["Our DFT code calculated the response to a field and the vibrations at Γ by perturbation theory in HSE06, for the relaxed crystal."], "structure": {"cell": {"a": 4.192}, "sites": [["Ba", "1a", 0, 0, 0], ["Zr", "1b", 0.5, 0.5, 0.5], ["O", "3c", 0, 0.5, 0.5]], "relaxed_in": "HSE06", "starting_structure": "a measured one from the Crystallography Open Database"}, "values": {"electronic_permittivity": 4.25, "static_permittivity": 55.1, "refractive_index": 2.061, "birefringence": 0, "lowest_optical_vibration_at_Γ_in_cm⁻¹": 100, "highest_vibration_at_Γ_without_the_longitudinal_shift_in_cm⁻¹": 496, "highest_vibration_at_Γ_with_the_longitudinal_shift_in_cm⁻¹": 696}, "notes_on_the_results": {"notes": ["Electronic permittivity ε∞, with the ions held: 4.25. Well below the gap and above the vibrations, the mean gives a refractive index of 2.061.", "Born charges in e, as means over directions: Ba +2.72, Zr +5.89, O −2.87 (principal values −4.63, −1.99 and −1.99).", "Static permittivity, with the ions free and the cell held: 55.1. Of the 50.8 that the ions add to the mean, 30.4 comes from the vibration at 100 cm⁻¹ (kinetic energy 45% Ba, 42% O and 13% Zr) and 18.6 from that at 203 cm⁻¹ (54% Zr and 41% O). The polar vibrations' mean frequency, weighted by what each adds and taken over inverse squares, is 120 cm⁻¹.", "Optical vibrations at Γ, without the longitudinal shift, in cm⁻¹: 100* (×3), 203* (×3), 203 (×3), 496* (×3). Those marked * are infrared-active. The lowest one's kinetic energy is 45% Ba, 42% O and 13% Zr, and the highest one's 99% O. With the field that a long polar wave brings, the highest frequency in any direction is 696 cm⁻¹, and that vibration's kinetic energy is 86% O and 13% Zr."]}, "run_times": {"this_calculation": ["Our DFT code, HSE06 DFPT Γ-point phonons with their ground state (5 atoms, 128 k-points): 64 s on 16 vCPUs (Intel Xeon).", "Our DFT code, HSE06 single point (5 atoms, 32 k-points): 3 s on 16 vCPUs (Intel Xeon).", "Our DFT code, HSE06 DFPT permittivity and Born charges with their ground state (5 atoms, 32 k-points, 144-point k-mesh for the field's response in a reduced basis, 3×3×3 k-mesh for the exact exchange in that response): 39 s on 16 vCPUs (Intel Xeon).", "Together these used 28 vCPU-minutes."]}}